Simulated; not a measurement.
{"formula": "Ba3Mg2Sb4", "space_group": "C2/m", "property": "lattice thermal conductivity", "of": {"temperature_K": 300}, "method": {"name": "the phonons' Boltzmann equation with three-phonon, four-phonon and isotope scattering but none by electrons, and wave-like tunnelling between branches, on forces from r²SCAN+rVV10", "program": "The DFT code, phono3py 4.13 and FourPhonon 1.3, with our own scripts for the force constants", "known_error": "In our test of r²SCAN near 300 K on 44 crystals that are bonded in three dimensions, it lay typically 13% above single crystals' measured values and 50% above polycrystals', and one in ten was off by a factor of 2. None of those was a metal or a magnet, or held hydrogen."}, "notes": ["The crystal is taken as perfectly ordered, and any mixing of its elements on one kind of site, as in a solid solution, would usually lower the conductivity, and greatly if their masses differ widely.", "The conductivity is a mean over directions, for the perfect lattice as it is at 0 K, whether or not that survives to this temperature.", "The force constants were fitted to the forces in 158 randomly displaced supercells, without the long-range forces of Born charges, which need a gap.", "The strongest bonds set the cubic forces' share, which says little of a loosely held atom.", "The carriers' medians are weighted by the heat that each mode carries, and that of the free path needn't be the product of the other two. These medians follow whichever modes still carry the heat, so more scattering can raise them.", "Branches are counted from the lowest at each wavevector.", "The phonons' mesh has 1,350 wavevectors, and a listed mode's share of the heat is that of all its equivalent wavevectors together. The modes nearest Γ also stand for the longer waves that the mesh misses, so their shares, and those of the lowest frequencies, depend on the mesh.", "Tunnelling between branches is in the conductivity, and is left out of the shares of the heat and of the medians.", "An element's sites are numbered in the order in which the structure lists them.", "The heat capacity and the diffusivity too are the vibrations' alone.", "The supercells' electrons are smeared by 0.2 eV, which weakens any anomaly that comes from the Fermi surface.", "Wavevectors q are in the reciprocal axes of the conventional cell.", "The values leave out spin–orbit coupling."], "caution": "The crystal's structure or ground state is in some doubt; see the notes after the results.", "structure": {"cell": {"a": 18.062, "b": 4.847, "c": 7.8, "beta": 112.28}, "sites": [["Ba", "2a", 0, 0, 0], ["Ba", "4i", 0.1403, 0, 0.5727], ["Mg", "4i", 0.3234, 0, 0.024], ["Sb", "4i", 0.2076, 0, 0.1935], ["Sb", "4i", 0.4892, 0, 0.3102]], "relaxed_in": "r²SCAN+rVV10", "starting_structure": "a calculated one from the Open Quantum Materials Database"}, "values": {"conductivity_W_per_m_K": 2.1, "conductivity_by_axis_W_per_m_K": {"a": 1.9, "b": 2.4, "c": 1.9}, "principal_conductivities_W_per_m_K": [1.8, 2.0, 2.4], "isotopically_pure_conductivity_W_per_m_K": 2.1, "conductivity_in_100_nm_grains_W_per_m_K": 1.6, "conductivity_by_axis_within_one_100_nm_grain_W_per_m_K": {"a": 1.4, "b": 1.9, "c": 1.4}, "frequency_below_which_heat_is_carried_in_100_nm_grains_cm-1": {"50%": 49, "90%": 87}, "percent_of_heat_by_the_lowest_three_branches_in_100_nm_grains": 59, "lattice_thermal_diffusivity_mm2_per_s": 1.8, "isochoric_heat_capacity_MJ_per_m3_K": 1.14, "heat_carriers": {"median_free_path_nm": 19, "median_speed_km_per_s": 1.6, "median_lifetime_ps": 13, "percent_of_heat_capacity_that_carries_half_the_heat": 2.7}, "frequency_below_which_heat_is_carried_cm-1": {"50%": 43, "90%": 83}, "percent_of_heat_by_frequency_cm-1": {"0 to 10": 2, "10 to 20": 16, "20 to 30": 12, "30 to 40": 15, "40 to 50": 15, "50 to 60": 13, "60 to 70": 9, "70 to 80": 7, "80 to 90": 5, "90 to 100": 3, "over 100": 3}, "percent_of_heat_by_branch": {"1": 22, "2": 18, "3": 26, "4": 5, "5": 5, "6": 2, "7 to 27": 21}, "modes_that_carry_the_most_heat": [{"branch": 3, "at": "q = (0, 1/15, 0)", "equivalent_wavevectors": 2, "frequency_cm-1": 16, "speed_km_per_s": 3.5, "lifetime_ps": 98, "percent_of_heat": 2.3}, {"branch": 3, "at": "q = (0, 0, 1/9)", "equivalent_wavevectors": 2, "frequency_cm-1": 18, "speed_km_per_s": 3.4, "lifetime_ps": 83, "percent_of_heat": 1.8}, {"branch": 2, "at": "q = (1/5, 0, −1/9)", "equivalent_wavevectors": 2, "frequency_cm-1": 11, "speed_km_per_s": 2.1, "lifetime_ps": 140, "percent_of_heat": 1.2}, {"branch": 3, "at": "q = (1/5, 1/15, 0)", "equivalent_wavevectors": 4, "frequency_cm-1": 22, "speed_km_per_s": 3.6, "lifetime_ps": 28, "percent_of_heat": 1.1}, {"branch": 1, "at": "q = (1/5, 0, 0)", "equivalent_wavevectors": 2, "frequency_cm-1": 8, "speed_km_per_s": 2.1, "lifetime_ps": 150, "percent_of_heat": 1.0}, {"branch": 3, "at": "q = (1/5, 0, 0)", "equivalent_wavevectors": 2, "frequency_cm-1": 15, "speed_km_per_s": 3.7, "lifetime_ps": 45, "percent_of_heat": 0.9}, {"branch": 1, "at": "q = (0, 1/15, 1/9)", "equivalent_wavevectors": 4, "frequency_cm-1": 12, "speed_km_per_s": 1.7, "lifetime_ps": 96, "percent_of_heat": 0.9}, {"branch": 3, "at": "q = (1/5, 0, −1/9)", "equivalent_wavevectors": 2, "frequency_cm-1": 17, "speed_km_per_s": 3.3, "lifetime_ps": 40, "percent_of_heat": 0.8}], "heat_capacity_weighted_anharmonic_linewidth_percent_of_frequency": 1.3, "cubic_forces_at_classical_thermal_displacements_percent_of_harmonic": 21, "four_phonon_percent_of_heat_carrying_phonons_scattering": 12, "tunnelling_percent_of_conductivity": 4}, "ground_state": {"method": "r²SCAN+rVV10", "program": "dft", "energy_above_hull_meV_per_atom": 0, "magnetic_order": "none"}, "notes_on_the_results": {"notes": ["The direction of the lowest principal value lies 26° from c.", "In r²SCAN+rVV10 the crystal has no gap, or one of under 0.1 eV. Heat that electrons carry, which is most of a good metal's, is left out, and so is their scattering of phonons. In our test, InAs, InSb and black phosphorus, whose calculated gaps are under 0.1 eV, came within 13% of their measured conductivities. Cu, TiC and θ-TaN came within 15% of the lattice's part in published calculations that have that scattering, but W was 4 times as high. Al was about 2 to 3.5 times as high as published even without it. TiN, HfN, TaC and NbC, which were checked for their high values, were 4 to 9 times as high as published lattice parts.", "The conductivity would be 16% higher without four-phonon scattering, and 2% lower in the relaxation-time approximation.", "Our own correction for the longest sound waves, which phono3py's mesh samples poorly, gives 7% of the conductivity.", "The grains' walls are taken to scatter every phonon. The conductivity in grains includes 0.08 W/(m K) of tunnelling, which was calculated again with the walls' scattering added to the modes' widths. The values by axis within one grain include tunnelling.", "Tunnelling isn't calculated again for the mean values without four-phonon scattering and with one isotope of each element, but is held at 0.08 W/(m K).", "By the fitted force constants, the lowest optical mode at Γ is 58 cm⁻¹, moving the atoms mostly along b, with 50% of its kinetic energy on Sb (29% on Sb1 and 21% on Sb2) and 46% on Ba (38% on Ba1); and the lowest mode of the waves that double the cell, at the zone-boundary point q = (1, 0, 0), is 36 cm⁻¹, moving the atoms mostly along c, with 52% of its kinetic energy on Sb (47% on Sb2) and 48% on Ba (27% on Ba1 and 20% on Ba2). Under 40 cm⁻¹ the fit can be off by tens of cm⁻¹, and can hide a weak instability. A mode can be low because its atoms are heavy, so these shares needn't show which atom is held most loosely.", "A separate calculation of its harmonic spectrum, by frozen waves, found no imaginary mode at its own wavevectors.", "The remaining notes are on the crystal's structure and ground state.", "The ground state's bands, in r²SCAN+rVV10, touch or overlap only slightly, and that functional can close a real gap."]}, "run_times": {"this_property": ["Drawing of randomly displaced supercells: 1 s on 4 vCPUs (Intel Xeon).", "r²SCAN+rVV10 single point, 162 runs: from 11 s (27 atoms, 24 k-points) to 76 s (45 atoms, 18 k-points) on 16 vCPUs, summing to 68 min.", "phono3py and FourPhonon, phonon Boltzmann transport with three-phonon scattering and randomly sampled four-phonon processes, after a fit of force constants to given forces (9 atoms, 1,350 three-phonon q-points): 5.5 min on 16 vCPUs (AMD EPYC).", "Together these used 20 vCPU-hours."]}}